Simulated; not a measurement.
{"molecule": "Y(NEtMe)2(OH)", "what": "How bis(ethylmethylamido)(hydroxo)yttrium ionises, takes up an electron and breaks into ions, in the gas", "formula": "C6H17N2OY", "ligands": {"NEtMe": "ethylmethylamido", "OH": "hydroxo"}, "about": "Each species is calculated as one molecule in vacuum, in its lowest form found. Molecules are chosen to fill series, and some have never been made.", "series": ["The ions of M(NEtMe)2(OH), in the gas", "The ions of Y(OH)X2, in the gas", "The ions of Y(NEtMe)2X, in the gas", "Ions by the loss of NEtMe from M(NEtMe)2(OH), in the gas", "Ions by the loss of X from Y(OH)X2, in the gas", "Ions by the loss of NEtMe from Y(NEtMe)2X, in the gas", "Ions by the loss of OH from M(NEtMe)2(OH), in the gas", "Ions by the loss of OH from Y(OH)X2, in the gas", "Ions by the loss of X from Y(NEtMe)2X, in the gas"], "method": {"program": "PySCF 2.15.1, with density fitting. Our own code converges most of its orbitals, by direct minimisation, moves the atoms, and does some of its sums in a faster order.", "structures": "Relaxed in ωB97X-D3(BJ) and def2-TZVP (def2-SVP on C and H past 12 atoms), with core potentials beyond Kr, and with diffuse s and p functions for an anion. Differences of its forces gave the harmonic vibrations. Hirshfeld's charges and spins rest on spherical, spin-restricted Hartree–Fock atoms in their ground configurations, with fractional fillings.", "search": "A neutral's shapes, conformers and spins were searched with the learned potential OrbMol-v2, and then with DFT. Each ion was relaxed in its likely spins, first in def2-SVP, from the neutral's structure, from forms that the potential proposed and, with up to 8 atoms, from stretched and bent ones. It's the lowest form that any start reached, even if its bonds changed. Other isomers weren't searched for, and may lie lower.", "energies": "Differences of single points on those structures, with all electrons and scalar relativity (X2C), in x2c-TZVPPall with diffuse s, p and d functions (on H, x2c-TZVPall with a diffuse s). Each electronic state is the lowest found in ωB97X-D3(BJ), and the other methods start from it. Open shells are unrestricted, and so is a singlet where that was found to lower it. The main method is ωB97M-V, whose VV10 term is added after convergence, and B2GP-PLYP is a double hybrid. Each species has the spin that is lowest in ωB97M-V, unless all three other functionals put another lower. PBE0, and r²SCAN more so, tend to spread a hole or an extra electron too widely, which makes such ions too stable. An anion counts only if it holds its electron, in ωB97M-V and at its own structure, since the energy of one that doesn't depends on the basis.", "shared_terms": "Every method's value includes the same spin–orbit shift, from two-component X2C with Boettger's screening, in a split-valence basis, with 30% exact and 70% non-collinear Slater exchange, whose spin part is scaled where a transition metal's spin would otherwise change. In tests that scaling itself lowered a state by up to 0.14 eV (2% of an ionisation energy), and which states had it isn't recorded. The shift can also miss much of a degenerate level's lowering, which matters most in small radicals of heavy metals. Adiabatic values and thresholds are for 0 K, with the same unscaled zero-point energies. Vertical ones have none. An affinity is positive where the anion lies below the neutral.", "neutrals_whose_search_was_refined_in_PBE0-D3(BJ)_in_dft": ["Y(NEtMe)2(OH)", "NEtMe", "Y(NEtMe)2", "OH"]}, "checks_against_measurements": ["On 24 measured vertical ionisation energies of transition metals' compounds (d⁰ and d¹⁰ halides and oxides, metallocenes and two carbonyls), ωB97M-V is off by a mean of 0.22 eV (2.3%), which passes the limit of 5% that was set beforehand, as do its trends. It had no case like this one, so this counts as unchecked.", "On 23 measured adiabatic ionisation energies of transition metals' compounds (small oxides, carbonyls, Cp compounds and three monofluorides), ωB97M-V is off by a mean of 0.22 eV (2.9%), which passes the limit of 5% that was set beforehand, as do its trends. It had no case like this one, so this counts as unchecked.", "On 36 measured adiabatic electron affinities of transition metals' compounds (mostly oxides and carbonyls, with only two halides), ωB97M-V is off by a mean of 0.20 eV (9.8%), which passes the limit of 12% that was set beforehand, as do its trends. It had no case like this one, so this counts as unchecked.", "On 14 measured vertical detachment energies (two thirds of them of metal halides' closed-shell anions), ωB97M-V is off by a mean of 0.13 eV (2.7%), but that is too few to judge. It gave no value for 1 more. Its mean signed error is -2.0%, and its largest is 0.22 eV. Its differences between related molecules are 17% off, and 5 of the 5 that are clearly not zero have the right sign. The other methods' mean errors are PBE0-D3(BJ) 11.1% on 14, r²SCAN-D4 15.0% on 14, B2GP-PLYP-D3(BJ) 5.4% on 14, CCSD(T) 1.2% on 14.", "On 16 measured thresholds of dissociative ionisation (of halomethanes, three hydrides and three carbonyls), ωB97M-V is off by a mean of 0.25 eV (2.1%), which passes the limit of 3% that was set beforehand, as do its trends. It had no case like this one, so this counts as unchecked.", "Vertical affinities and the other thresholds have no check of their own."], "check_of_the_search": "120 of these molecules, of up to 25 atoms, were drawn at random and calculated again from other starts, with twice the search. Of 63 main-group ones, 59 kept their ionisation energies and adiabatic affinity within 0.05 eV (about 0.5% of an ionisation energy), and in 1 a value changed by over 0.2 eV or only one search found the ion. Of 57 with a transition metal, 54 kept their ionisation energies and adiabatic affinity within 0.05 eV (about 0.5% of an ionisation energy), and in none a value changed by over 0.2 eV or only one search found the ion.", "check_in_a_second_code": "Psi4 1.11 repeated ωB97M-V's single points for 56 small molecules drawn at random, from its own first guess and with no search for the electronic state. Of 99 adiabatic ionisation energies and affinities, 88 agree within 0.02 eV (about 0.2% of an ionisation energy, or 1% of an affinity), and 9 differ by over 0.1 eV. In 8 of those Psi4's total energies are the higher, as they would be if it stopped in a higher state. The median difference is 0.3 meV. ", "ionisation": {"vertical_ionisation_energy": {"eV": {"ωB97M-V": 7.37, "PBE0-D3(BJ)": 6.94, "r²SCAN-D4": 6.69, "B2GP-PLYP-D3(BJ)": 7.37}, "agreement": "They agree on its sign, and span 0.68 eV (9% of ωB97M-V's).", "of_which_eV": {"spin–orbit": 0.0}}, "adiabatic_ionisation_energy": {"the_ion_is": "rearranged", "eV": {"ωB97M-V": 6.68, "PBE0-D3(BJ)": 6.53, "r²SCAN-D4": 6.41, "B2GP-PLYP-D3(BJ)": 6.67}, "agreement": "They agree on its sign, and span 0.27 eV (4% of ωB97M-V's).", "of_which_eV": {"zero-point": 0.01, "spin–orbit": 0.0}}, "the_ion's_relaxation_from_the_neutral's_structure_in_ωB97M-V_eV": -0.71, "the_orbital_that_is_emptied_in_ωB97M-V": {"percent_on": {"N 2p": 72, "H 1s": 18, "Y 4d": 4}, "rms_radius_Å": 1.7, "without_that_electron_it_is_a": "doublet"}, "notes": ["Y(NEtMe)2(OH)⁺ has 1 new Y–C contact at a bonding distance (2.79 Å).", "A spectrum is unlikely to show the adiabatic value, since that form is so unlike the neutral, and a barrier may lie between them.", "In the search's def2-SVP, the lowest form with the neutral's bonds is a doublet 0.1 eV higher, which may not be a minimum."]}, "attachment": {"vertical_electron_affinity": {"eV": {"ωB97M-V": 0.01, "PBE0-D3(BJ)": 0.22, "r²SCAN-D4": 0.29, "B2GP-PLYP-D3(BJ)": 0.12}, "agreement": "They leave its sign open, as one is within 0.05 eV of zero, and span 0.28 eV.", "of_which_eV": {"spin–orbit": 0.0}}, "adiabatic_electron_affinity": {"eV": {"ωB97M-V": 0.26, "PBE0-D3(BJ)": 0.45, "r²SCAN-D4": 0.49, "B2GP-PLYP-D3(BJ)": 0.37}, "agreement": "They agree on its sign, and span 0.23 eV (88% of ωB97M-V's).", "of_which_eV": {"zero-point": 0.06, "spin–orbit": 0.0}}, "anion's_vertical_detachment_energy": {"eV": {"ωB97M-V": 0.56, "PBE0-D3(BJ)": 0.73, "r²SCAN-D4": 0.74, "B2GP-PLYP-D3(BJ)": 0.68}, "agreement": "They agree on its sign, and span 0.18 eV (32% of ωB97M-V's).", "of_which_eV": {"spin–orbit": 0.0}}, "the_ion's_relaxation_from_the_neutral's_structure_in_ωB97M-V_eV": -0.2, "the_extra_electron's_orbital_in_the_relaxed_anion_in_ωB97M-V": {"percent_on": {"Y 5s": 43, "Y 4d": 20, "beyond the free atoms' filled and partly filled shells": 31}, "rms_radius_Å": 2.8, "without_that_electron_it_is_a": "singlet"}}, "breaking": {"a_threshold_is": "The least energy that an electron has to bring, for two parts at rest in their lowest forms. An ion can appear later than that, since no barrier or rate of breaking is calculated, and attachment happens only at the molecule's resonances, which aren't calculated either. A negative threshold means that the step gives out energy. To break a bond into neutrals or an ion pair, an electron usually has to excite the molecule first, which can take several eV more than the energy given. Only the breaks that are listed were calculated, and another, such as one within a ligand or the loss of H2 or HX, may need less.", "breaks": [{"parts": [{"species": "Y(NEtMe)(OH)", "name": "(ethylmethylamido)(hydroxo)yttrium", "spins": {"Y(NEtMe)(OH)": "doublet", "Y(NEtMe)(OH)⁺": "singlet", "Y(NEtMe)(OH)⁻": "singlet"}, "in_ωB97M-V_eV": {"adiabatic ionisation energy, to Y(NEtMe)(OH)⁺ (rearranged)": 5.12, "adiabatic electron affinity": 0.74}, "notes": ["Y(NEtMe)(OH)⁺ has 1 new Y–C contact at a bonding distance (2.75 Å).", "In the search's def2-SVP, the lowest form with the neutral's bonds is a singlet 0.2 eV higher, which may not be a minimum."]}, {"species": "NEtMe", "name": "ethylmethylaminyl radical", "spins": {"NEtMe": "doublet", "NEtMe⁺": "singlet", "NEtMe⁻": "singlet"}, "in_ωB97M-V_eV": {"adiabatic ionisation energy, to NEtMe⁺ (rearranged)": 5.19, "adiabatic electron affinity": 0.57}, "notes": ["NEtMe⁺ has 1 stretched or broken C–H bond (1.97 Å) and 1 new N–H contact at a bonding distance (1.02 Å).", "In the search's def2-SVP, the lowest form with the neutral's bonds is a triplet 3.6 eV higher, which may not be a minimum."]}], "thresholds": [{"bond dissociation energy at 0 K": "Y(NEtMe)2(OH) → Y(NEtMe)(OH) + NEtMe", "eV": {"ωB97M-V": 3.53, "PBE0-D3(BJ)": 3.32, "r²SCAN-D4": 3.23, "B2GP-PLYP-D3(BJ)": 3.54}, "agreement": "They agree on its sign, and span 0.31 eV (9% of ωB97M-V's).", "of_which_eV": {"zero-point": -0.09, "spin–orbit": 0.0}}, {"dissociative ionisation": "e⁻ + Y(NEtMe)2(OH) → Y(NEtMe)(OH)⁺ (rearranged) + NEtMe + 2 e⁻", "eV": {"ωB97M-V": 8.65, "PBE0-D3(BJ)": 8.5, "r²SCAN-D4": 8.39, "B2GP-PLYP-D3(BJ)": 8.71}, "agreement": "They agree on its sign, and span 0.32 eV (4% of ωB97M-V's).", "of_which_eV": {"zero-point": -0.04, "spin–orbit": 0.0}, "dissociation_energy_of_Y(NEtMe)2(OH)⁺_into_these_in_ωB97M-V_eV": 1.97}, {"dissociative ionisation": "e⁻ + Y(NEtMe)2(OH) → Y(NEtMe)(OH) + NEtMe⁺ (rearranged) + 2 e⁻", "eV": {"ωB97M-V": 8.72, "PBE0-D3(BJ)": 8.6, "r²SCAN-D4": 8.6, "B2GP-PLYP-D3(BJ)": 8.71}, "agreement": "They agree on its sign, and span 0.12 eV (1% of ωB97M-V's).", "of_which_eV": {"zero-point": 0.04, "spin–orbit": 0.0}, "dissociation_energy_of_Y(NEtMe)2(OH)⁺_into_these_in_ωB97M-V_eV": 2.05}, {"dissociative attachment": "e⁻ + Y(NEtMe)2(OH) → Y(NEtMe)(OH)⁻ + NEtMe", "eV": {"ωB97M-V": 2.8, "PBE0-D3(BJ)": 2.7, "r²SCAN-D4": 2.69, "B2GP-PLYP-D3(BJ)": 2.84}, "agreement": "They agree on its sign, and span 0.15 eV (5% of ωB97M-V's).", "of_which_eV": {"zero-point": -0.13, "spin–orbit": 0.0}, "dissociation_energy_of_Y(NEtMe)2(OH)⁻_into_these_in_ωB97M-V_eV": 3.06}, {"dissociative attachment": "e⁻ + Y(NEtMe)2(OH) → Y(NEtMe)(OH) + NEtMe⁻", "eV": {"ωB97M-V": 2.97, "PBE0-D3(BJ)": 2.83, "r²SCAN-D4": 2.73, "B2GP-PLYP-D3(BJ)": 2.97}, "agreement": "They agree on its sign, and span 0.24 eV (8% of ωB97M-V's).", "of_which_eV": {"zero-point": -0.17, "spin–orbit": 0.0}, "dissociation_energy_of_Y(NEtMe)2(OH)⁻_into_these_in_ωB97M-V_eV": 3.23}, {"ion pair": "e⁻ + Y(NEtMe)2(OH) → Y(NEtMe)(OH)⁻ + NEtMe⁺ (rearranged) + e⁻", "eV": {"ωB97M-V": 7.99, "PBE0-D3(BJ)": 7.98, "r²SCAN-D4": 8.05, "B2GP-PLYP-D3(BJ)": 8.01}, "agreement": "They agree on its sign, and span 0.07 eV (1% of ωB97M-V's).", "of_which_eV": {"zero-point": 0.0, "spin–orbit": 0.0}}]}, {"parts": [{"species": "Y(NEtMe)2", "name": "bis(ethylmethylamido)yttrium", "spins": {"Y(NEtMe)2": "doublet", "Y(NEtMe)2⁺": "singlet", "Y(NEtMe)2⁻": "singlet"}, "in_ωB97M-V_eV": {"adiabatic ionisation energy, to Y(NEtMe)2⁺ (rearranged)": 4.77, "adiabatic electron affinity": 0.74}, "notes": ["Y(NEtMe)2⁺ has 2 new Y–C contacts at a bonding distance (2.81 Å).", "In the search's def2-SVP, the lowest form with the neutral's bonds is a singlet 0.4 eV higher, which may not be a minimum."]}, {"species": "OH", "name": "hydroxyl radical", "spins": {"OH": "doublet", "OH⁺": "triplet", "OH⁻": "singlet"}, "in_ωB97M-V_eV": {"adiabatic ionisation energy": 12.98, "adiabatic electron affinity": 1.7}}], "thresholds": [{"bond dissociation energy at 0 K": "Y(NEtMe)2(OH) → Y(NEtMe)2 + OH", "eV": {"ωB97M-V": 5.49, "PBE0-D3(BJ)": 5.21, "r²SCAN-D4": 5.25, "B2GP-PLYP-D3(BJ)": 5.41}, "agreement": "They agree on its sign, and span 0.28 eV (5% of ωB97M-V's).", "of_which_eV": {"zero-point": -0.09, "spin–orbit": 0.0}}, {"dissociative ionisation": "e⁻ + Y(NEtMe)2(OH) → Y(NEtMe)2⁺ (rearranged) + OH + 2 e⁻", "eV": {"ωB97M-V": 10.26, "PBE0-D3(BJ)": 10.05, "r²SCAN-D4": 10.07, "B2GP-PLYP-D3(BJ)": 10.21}, "agreement": "They agree on its sign, and span 0.21 eV (2% of ωB97M-V's).", "of_which_eV": {"zero-point": -0.06, "spin–orbit": 0.0}, "dissociation_energy_of_Y(NEtMe)2(OH)⁺_into_these_in_ωB97M-V_eV": 3.58}, {"dissociative ionisation": "e⁻ + Y(NEtMe)2(OH) → Y(NEtMe)2 + OH⁺ + 2 e⁻", "eV": {"ωB97M-V": 18.47, "PBE0-D3(BJ)": 18.16, "r²SCAN-D4": 18.24, "B2GP-PLYP-D3(BJ)": 18.34}, "agreement": "They agree on its sign, and span 0.31 eV (2% of ωB97M-V's).", "of_which_eV": {"zero-point": -0.13, "spin–orbit": 0.0}, "dissociation_energy_of_Y(NEtMe)2(OH)⁺_into_these_in_ωB97M-V_eV": 11.79}, {"dissociative attachment": "e⁻ + Y(NEtMe)2(OH) → Y(NEtMe)2⁻ + OH", "eV": {"ωB97M-V": 4.75, "PBE0-D3(BJ)": 4.6, "r²SCAN-D4": 4.69, "B2GP-PLYP-D3(BJ)": 4.74}, "agreement": "They agree on its sign, and span 0.15 eV (3% of ωB97M-V's).", "of_which_eV": {"zero-point": -0.14, "spin–orbit": 0.0}, "dissociation_energy_of_Y(NEtMe)2(OH)⁻_into_these_in_ωB97M-V_eV": 5.01}, {"dissociative attachment": "e⁻ + Y(NEtMe)2(OH) → Y(NEtMe)2 + OH⁻", "eV": {"ωB97M-V": 3.78, "PBE0-D3(BJ)": 3.63, "r²SCAN-D4": 3.64, "B2GP-PLYP-D3(BJ)": 3.68}, "agreement": "They agree on its sign, and span 0.15 eV (4% of ωB97M-V's).", "of_which_eV": {"zero-point": -0.09, "spin–orbit": 0.0}, "dissociation_energy_of_Y(NEtMe)2(OH)⁻_into_these_in_ωB97M-V_eV": 4.05}, {"ion pair": "e⁻ + Y(NEtMe)2(OH) → Y(NEtMe)2⁺ (rearranged) + OH⁻ + e⁻", "eV": {"ωB97M-V": 8.55, "PBE0-D3(BJ)": 8.47, "r²SCAN-D4": 8.46, "B2GP-PLYP-D3(BJ)": 8.47}, "agreement": "They agree on its sign, and span 0.09 eV (1% of ωB97M-V's).", "of_which_eV": {"zero-point": -0.06, "spin–orbit": 0.0}}]}], "notes": ["In ωB97M-V the lowest dissociative ionisation here is e⁻ + Y(NEtMe)2(OH) → Y(NEtMe)(OH)⁺ (rearranged) + NEtMe + 2 e⁻, at 8.65 eV. It's the lowest in the other methods too.", "Of the thresholds given, the lowest whose ion keeps its own bonds is e⁻ + Y(NEtMe)2(OH) → Y(NEtMe)2 + OH⁺ + 2 e⁻, at 18.47 eV.", "In ωB97M-V the lowest dissociative attachment here is e⁻ + Y(NEtMe)2(OH) → Y(NEtMe)(OH)⁻ + NEtMe, at 2.80 eV. It's the lowest in the other methods too."]}, "structures": [{"species": "Y(NEtMe)2(OH)", "spin": "singlet", "in_ωB97X-D3(BJ)": {"parts": [{"part": "Y", "count": 1, "Hirshfeld_charge_e": 0.82}, {"part": "NEtMe", "count": 2, "distances_Å": {"Y–N": 2.165}, "Hirshfeld_charge_e": -0.24}, {"part": "OH", "count": 1, "distances_Å": {"Y–O": 2.045}, "Hirshfeld_charge_e": -0.33}], "angles_degrees": {"N–Y–N": [114], "N–Y–O": [123]}, "zero_point_energy_eV": 6.305, "atoms_Å": "Y 0.000 0.000 0.000; C -0.622 -2.647 -1.911; C -1.425 -2.855 -0.632; N -1.278 -1.728 0.263; C -2.090 -1.871 1.455; H 0.452 -2.522 -1.696; H -0.966 -1.744 -2.450; H -0.729 -3.497 -2.602; H -1.098 -3.799 -0.145; H -2.494 -3.010 -0.894; H -3.177 -1.914 1.231; H -1.844 -2.792 2.024; H -1.935 -1.020 2.143; C 1.661 2.667 1.142; C 0.203 2.867 1.541; N -0.607 1.738 1.138; C -1.985 1.879 1.563; H 1.766 2.542 0.051; H 2.287 3.521 1.444; H 2.082 1.766 1.626; H 0.144 3.019 2.640; H -0.173 3.811 1.089; H -2.596 1.026 1.213; H -2.091 1.922 2.667; H -2.459 2.798 1.159; O 1.658 -0.016 -1.196; H 2.432 -0.030 -1.756"}}, {"species": "Y(NEtMe)2(OH)⁺", "spin": "doublet", "⟨S²⟩_in_ωB97M-V": 0.75, "starts_relaxed": {"by the learned potential": 38, "by DFT": 3}, "in_ωB97X-D3(BJ)": {"parts": [{"part": "Y", "count": 1, "Hirshfeld_charge_e": 0.82, "Hirshfeld_spin": 0.02}, {"part": "NEtMe", "count": 1, "distances_Å": {"Y–N": 2.091}, "Hirshfeld_charge_e": -0.02, "Hirshfeld_spin": 0.01}, {"part": "NEtMe", "count": 1, "distances_Å": {"Y–N": 2.397}, "Hirshfeld_charge_e": 0.47, "Hirshfeld_spin": 0.96}, {"part": "OH", "count": 1, "distances_Å": {"Y–O": 1.988}, "Hirshfeld_charge_e": -0.27, "Hirshfeld_spin": 0.01}], "angles_degrees": {"N–Y–N": [105], "N–Y–O": [102, 117]}, "zero_point_energy_eV": 6.32, "atoms_Å": "Y 0.000 0.000 0.000; C -1.800 -0.399 -2.093; C -2.339 -1.408 -1.070; N -1.532 -1.416 0.143; C -1.958 -2.423 1.098; H -0.760 -0.634 -2.414; H -1.859 0.649 -1.732; H -2.384 -0.415 -3.023; H -2.347 -2.408 -1.545; H -3.396 -1.157 -0.854; H -2.998 -2.255 1.436; H -1.911 -3.441 0.669; H -1.307 -2.404 1.986; C 0.782 2.780 -0.852; C -0.358 3.218 0.062; N -1.028 2.072 0.628; C -2.080 2.346 1.566; H 0.408 2.164 -1.694; H 1.276 3.643 -1.321; H 1.567 2.242 -0.290; H 0.015 3.860 0.883; H -1.101 3.831 -0.484; H -2.677 1.442 1.747; H -1.624 2.663 2.525; H -2.725 3.175 1.224; O 1.481 -0.158 1.317; H 2.137 -0.360 1.985"}}, {"species": "Y(NEtMe)2(OH)⁻", "spin": "doublet", "⟨S²⟩_in_ωB97M-V": 0.75, "starts_relaxed": {"by the learned potential": 38, "by DFT": 3}, "in_ωB97X-D3(BJ)": {"parts": [{"part": "Y", "count": 1, "Hirshfeld_charge_e": 0.22, "Hirshfeld_spin": 0.86}, {"part": "NEtMe", "count": 2, "distances_Å": {"Y–N": 2.215}, "Hirshfeld_charge_e": -0.43, "Hirshfeld_spin": 0.07}, {"part": "OH", "count": 1, "distances_Å": {"Y–O": 2.065}, "Hirshfeld_charge_e": -0.36, "Hirshfeld_spin": 0.01}], "angles_degrees": {"N–Y–N": [107], "N–Y–O": [105, 113]}, "zero_point_energy_eV": 6.246, "atoms_Å": "Y 0.000 0.000 0.000; C 3.089 -0.151 1.213; C 2.180 -0.500 2.390; N 0.798 -0.533 1.997; C -0.071 -0.795 3.112; H 2.975 -0.888 0.401; H 4.150 -0.126 1.513; H 2.825 0.839 0.800; H 2.507 -1.476 2.825; H 2.349 0.247 3.206; H 0.020 -0.032 3.923; H -1.130 -0.798 2.793; H 0.119 -1.784 3.593; C 0.024 2.874 1.916; C 0.601 3.217 0.545; N 0.524 2.110 -0.371; C 1.029 2.476 -1.672; H 0.563 2.024 2.364; H 0.085 3.734 2.605; H -1.037 2.585 1.827; H 1.658 3.560 0.678; H 0.061 4.107 0.141; H 0.451 3.306 -2.141; H 2.092 2.817 -1.641; H 0.989 1.616 -2.362; O 0.910 -1.057 -1.523; H 1.252 -1.675 -2.163"}}], "run_times": ["ωB97X-D3(BJ) relaxations of a neutral species, with its vibrations, and its single points in four functionals and with spin–orbit coupling, and its ions at that structure, its Hartree–Fock orbitals and its dipole in small fields, in PySCF, 2 runs (25 to 27 atoms): 1,213 to 1,531 s each on 16 vCPUs (AMD EPYC, Intel Xeon).", "search over the ions' shapes, conformers and spins, with the learned potential OrbMol-v2, 4 runs (12 to 27 atoms): 79 to 249 s each on 4 vCPUs (AMD EPYC).", "ωB97X-D3(BJ) relaxations of a cation, with its vibrations, and its single points in four functionals and with spin–orbit coupling, in PySCF, 2 runs (25 to 27 atoms): 891 to 1,977 s each on 16 vCPUs (Intel Xeon).", "ωB97X-D3(BJ) relaxations of an anion, with its vibrations, and its single points in four functionals and with spin–orbit coupling, in PySCF, 2 runs (25 to 27 atoms): 1,666 to 2,030 s each on 16 vCPUs (AMD EPYC).", "search over shapes, conformers and spins, with the learned potential OrbMol-v2 (15 atoms): 43 s on 4 vCPUs (AMD EPYC).", "ωB97X-D3(BJ) relaxations of a neutral species, with its vibrations, and its single points in four functionals and with spin–orbit coupling, and its ions at that structure, its Hartree–Fock orbitals and its dipole in small fields, in PySCF (15 atoms): 866 s on 8 vCPUs (AMD EPYC).", "ωB97X-D3(BJ) relaxations of a cation, with its vibrations, and its single points in four functionals and with spin–orbit coupling, in PySCF (15 atoms): 476 s on 8 vCPUs (AMD EPYC).", "ωB97X-D3(BJ) relaxations of an anion, with its vibrations, and its single points in four functionals and with spin–orbit coupling, in PySCF (15 atoms): 972 s on 8 vCPUs (AMD EPYC).", "ωB97X-D3(BJ) relaxations of a neutral species, with its vibrations, and its single points in four functionals and with spin–orbit coupling, and its ions at that structure, its Hartree–Fock orbitals and its dipole in small fields, in PySCF, 2 runs (2 to 12 atoms): 21 to 809 s each on 4 vCPUs (AMD EPYC).", "ωB97X-D3(BJ) relaxations of a cation, with its vibrations, and its single points in four functionals and with spin–orbit coupling, in PySCF, 2 runs (2 to 12 atoms): 16 to 528 s each on 4 vCPUs (AMD EPYC).", "ωB97X-D3(BJ) relaxations of an anion, with its vibrations, and its single points in four functionals and with spin–orbit coupling, in PySCF, 2 runs (2 to 12 atoms): 16 to 595 s each on 4 vCPUs (AMD EPYC)."]}